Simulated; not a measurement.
{"material": "amorphous Fe₇₇B₁₃Nb₁₀", "nominal_atomic_percent": {"B": 13.0, "Fe": 77.0, "Nb": 10.0}, "how_its_cells_were_made": "The learned potential PET-OMat-S 1.0 cooled 4 melts of about 100 atoms (starting temperature 2900 to 3200 K) at 79 to 89 K/ps, with its pressure corrected to DFT's, to 45% of their starting temperature, and then to 300 K in a few ps. VASP, in r²SCAN at one k-point, with collinear spin from a ferromagnetic start, then relaxed each glass's atoms and volume at 0 K. So fast a quench leaves more disorder than a real glass has, and the composition may really crystallise or unmix.", "cell": "Number 1 of 4. One cell's values scatter about the glass's.", "atoms_in_the_cell": {"B": 12, "Fe": 75, "Nb": 10}, "structure": {"method": "A learned potential's quench, relaxed in r²SCAN by VASP.", "cubic_cell_side_angstrom": 10.445, "positions_angstrom": {"B": [[9.68, 0.75, 3.09], [3.61, 5.7, 0.21], [0.28, 7.33, 2.25], [0.51, 2.94, 8.82], [1.89, 6.05, 7.81], [2.03, 1.03, 6.02], [7.96, 0.85, 3.7], [10.02, 4.54, 6.73], [6.04, 6.16, 7.16], [3.31, 7.82, 4.67], [9.81, 8.54, 1.37], [7.29, 4.95, 1.33]], "Fe": [[4.79, 3.85, 10.23], [6.03, 3.33, 1.9], [7.03, 10.2, 5.17], [1.96, 1.81, 7.96], [1.47, 8.86, 1.03], [4.48, 8.06, 7.8], [6.21, 8.17, 3.64], [4.17, 3.14, 7.6], [9.25, 4.57, 0.77], [0.87, 1.48, 4.42], [10.41, 6.73, 0.26], [0.18, 5.16, 8.8], [6.85, 2.66, 4.25], [6.39, 8.14, 9.17], [2.22, 6.87, 9.57], [4.95, 5.97, 9.04], [4.93, 6.79, 5.36], [5.31, 1.58, 5.81], [8.17, 8.42, 0.19], [0.35, 4.04, 4.73], [10.01, 0.94, 8.59], [9.51, 0.0, 5.18], [4.69, 9.37, 5.3], [0.31, 7.53, 8.1], [5.5, 4.31, 5.73], [3.55, 10.34, 0.73], [5.94, 9.0, 1.19], [0.03, 8.21, 5.74], [3.34, 0.99, 4.25], [6.67, 8.01, 6.43], [9.58, 2.47, 10.32], [0.81, 10.1, 7.0], [3.76, 5.57, 6.97], [5.69, 1.36, 0.54], [1.99, 9.6, 4.98], [1.53, 7.2, 3.92], [0.41, 5.25, 2.53], [3.04, 5.33, 4.52], [4.28, 6.94, 2.9], [9.86, 0.21, 1.07], [1.33, 1.2, 10.4], [2.07, 3.3, 3.3], [5.75, 6.32, 0.9], [3.81, 4.7, 2.06], [1.5, 0.57, 2.39], [0.03, 2.32, 6.55], [10.42, 2.66, 2.23], [3.63, 1.7, 9.51], [10.29, 9.15, 9.7], [6.51, 4.22, 7.92], [8.1, 9.65, 2.44], [0.05, 9.16, 3.32], [2.26, 6.61, 1.6], [6.15, 10.12, 7.41], [9.13, 2.32, 4.36], [8.47, 4.32, 3.18], [9.65, 6.28, 4.4], [8.36, 8.27, 4.73], [1.58, 4.06, 7.09], [7.24, 3.32, 10.22], [8.79, 6.31, 6.93], [2.81, 4.53, 8.99], [8.92, 3.52, 8.23], [4.54, 3.15, 3.85], [8.29, 4.04, 5.82], [3.68, 0.29, 7.07], [0.83, 6.05, 6.15], [7.28, 6.07, 5.07], [2.49, 7.81, 6.54], [4.04, 7.95, 0.17], [4.96, 10.05, 9.37], [8.06, 1.88, 1.83], [5.98, 5.26, 3.29], [2.89, 2.89, 5.62], [5.91, 1.86, 8.55]], "Nb": [[3.37, 9.18, 2.79], [3.52, 2.15, 1.66], [7.67, 0.33, 9.85], [1.53, 3.98, 0.48], [7.9, 1.6, 6.87], [8.66, 9.08, 7.56], [5.71, 0.63, 3.05], [7.86, 6.06, 9.5], [2.33, 9.55, 8.97], [8.31, 6.86, 2.25]]}}, "density": {"method": "The volume that VASP's r²SCAN gave after the learned potential's quench.", "known_error": "Against 31 measured amorphous metals it was 3% high on average, and its root-mean-square error in a change was 9%.", "g_per_cm3": 7.65}}